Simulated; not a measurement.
{"formula": "YPd2Zn", "space_group": "Pmmn", "property": "orbital make-up of the electronic states", "method": {"name": "r²SCAN, with Löwdin's projections of the states", "program": "our DFT code", "known_error": "In our tests on 61 crystals, our DFT code and VASP agreed within 0.05 eV on a centre and 1 point on a share nine times in ten, but another choice of orbitals often changes a share by 10 to 60% of itself, and typically moves a centre by 0.1 eV, or by 0.3 for an early metal's d and 0.7 for a metal's p."}, "notes": ["Our DFT code projects the states on free atoms' orbitals, made orthogonal by Löwdin's method, and our own script averages over energy, so counts and shares are approximate.", "A shell's centre is the mean energy of the middle 80% of its filled states, over all its element's atoms, and its marks are the means around their 10% and 90% points. Its count includes its share of the bonds, so a formally empty shell has one too.", "In our tests against measurement (in arXiv:1505.05245 and arXiv:2007.11150), r²SCAN put the d states of Zn and Cd 1.6 to 3.2 eV too high.", "Energies are from the Fermi level, and states are counted down to −12 eV, or −17 for Y 4d and Zn 3d. A shell may have gaps between its marks, so its centre is a mean and needn't be a level. Weight in a distant band can pull a mark far out, and the centre too.", "Densities of states are of both spins, and are converged to about 5%, except beside narrow peaks and in dips. Those at the Fermi level are averaged over about 0.1 eV, so beside a steep edge they take in its tail.", "The rest of the states lies in shells that aren't named, such as most elements' outer s, or in no orbital, as between the atoms. Most metals' empty p shells aren't projected on, so their neighbours' counts and shares take in part of that weight.", "The d shell of Y is wide enough to take in part of the neighbours' states, so its weight in the filled states and at the Fermi level can be too high."], "caution": "The crystal's structure or ground state is in some doubt; see the notes after the results.", "values": {"filled_shells": {"Y 4d": {"electrons_per_atom": 2.1, "centre_eV": -2.63, "lower_mark_eV": -5.4, "upper_mark_eV": -0.3}, "Pd 4d": {"electrons_per_atom": 9.4, "centre_eV": -3.3, "lower_mark_eV": -4.6, "upper_mark_eV": -2.1}, "Zn 3d": {"electrons_per_atom": 10.0, "centre_eV": -7.46, "lower_mark_eV": -7.5, "upper_mark_eV": -7.2}}, "states_at_the_fermi_level_per_eV_per_atom": 0.37, "mean_states_per_eV_per_atom_in_ranges_from_the_fermi_level": {"−1.5 to 0 eV": 0.35, "−0.3 to 0 eV": 0.38, "0 to 0.3 eV": 0.4, "0 to 1.5 eV": 0.53}, "shares_at_the_fermi_level_percent": {"Y 4d": 44, "Pd 4d": 16, "Zn 3d": 1, "the rest": 39}, "states_at_the_fermi_level_per_eV_per_atom_of_its_element": {"Y 4d": 0.64, "Pd 4d": 0.12, "Zn 3d": 0.008}}, "structure": {"origin_choice": 2, "cell": {"a": 4.558, "b": 5.933, "c": 5.302}, "sites": [["Y", "2a", 0.25, 0.25, 0.1525], ["Pd", "4e", 0.25, 0.0148, 0.667], ["Zn", "2b", 0.25, 0.75, 0.2715]], "relaxed_in": "r²SCAN", "starting_structure": "a calculated one from the Alexandria database"}, "ground_state": {"method": "r²SCAN", "program": "our DFT code", "energy_above_hull_meV_per_atom": 55, "magnetic_order": "none"}, "notes_on_the_results": {"notes": ["Within 1.5 eV of the Fermi level the density of states, per eV and atom and averaged over about 0.1 eV, is highest (0.73) at +0.60 eV. Within 1.5 eV of the Fermi level it is lowest (0.29) at −1.20 eV.", "The remaining notes are on the crystal's structure and ground state.", "The crystal lies 55 meV per atom above another structure of this formula, one built by analogy with a form of LuPd₂Zn, in space group P6_3/mmc."]}, "run_times": {"this_property": ["Our DFT code, r²SCAN single point with density of states (8 atoms, 336 k-points, 2,145-point k-mesh for the density of states): 32 s on 16 vCPUs (Intel Xeon)."]}}